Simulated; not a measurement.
{"formula": "ScCuAu", "space_group": "I4mm", "property": "surface energy and work function", "of": {"face": "(1 1 0)", "termination": "ScCuAu, with ScCuAu at 2.43 Å beneath it as cut"}, "method": {"name": "r²SCAN on a slab", "program": "dft", "known_error": "In our r²SCAN tests, work functions were 0.2 eV too low on average and up to 0.7 (37 faces of 16 crystals), and five elements' mean surface energies within 21% of measurement; compounds' are untested."}, "notes": ["The surface stress is rough: in our test on one face of a metal, it went from 0.8 to 1.9 N/m with the mesh and the thickness.", "The cut breaks 9.7 Cu–Au (2.80 Å), 9.7 Sc–Au (2.81 Å), 9.7 Sc–Cu (2.81 Å) and 9.7 Sc–Sc (3.43 Å) bonds per nm², for the two new faces together.", "The slab is bare and stoichiometric. A learned potential (PET-OMat) chose its cut and starting positions, from which r²SCAN relaxed it. A reconstruction may have been missed, and no other thickness was tried.", "The values leave out spin–orbit coupling."], "structure": {"cell": {"a": 3.431, "c": 8.479}, "sites": [["Sc", "2a", 0, 0, 0], ["Cu", "2a", 0, 0, 0.3335], ["Au", "2a", 0, 0, 0.6683]], "relaxed_in": "r²SCAN", "starting_structure": "a calculated one from the Open Quantum Materials Database", "slab": {"atoms": 18, "thickness_A": 14.6, "surface_cell": {"a": 4.85, "b": 4.88, "gamma": 119.8}}}, "values": {"surface_energy_J_per_m2": 1.27, "work_function_eV": 4.08, "tensile_surface_stress_averaged_over_directions_N_per_m": 1.8, "outer_atoms_move_out_from_slab_middle_A": {"Sc": 0.07, "Cu": -0.14, "Au": -0.07}}, "ground_state": {"method": "r²SCAN", "program": "dft", "energy_above_hull_meV_per_atom": 9, "magnetic_order": "none"}, "run_times": {"this_property": ["The learned potential PET-OMat, first guess at the structure, which DFT may not use (3 atoms): 9 s on 4 vCPUs (Intel Xeon).", "The learned potential PET-OMat, screening and relaxations of candidate slabs, 3 runs (at most 112 atoms): from 18 s (1 face) to 93 s (12 faces) on 16 vCPUs, summing to 2.2 min.", "r²SCAN relaxation in a fixed cell, 4 runs (cell with vacuum): from 8 s (12 atoms, 121 k-points, 3 steps) to 45 s (15 atoms, 121 k-points, 4 steps) on 16 vCPUs, summing to 91 s.", "r²SCAN single point, 2 runs (cell with vacuum): 30 s (18 atoms, 144 k-points) and 59 s (15 atoms, 256 k-points) on 16 vCPUs (Intel Xeon).", "r²SCAN single point, 5 runs: from 30 s (3 atoms, 16×16×16 k-mesh) to 1.9 min (12 atoms, 256 k-points, cell with vacuum) on 4 vCPUs (Intel Xeon), summing to 6.2 min.", "Together these used 1.8 vCPU-hours.", "These runs were for 4 cuts of its faces together."]}}